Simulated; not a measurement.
{"formula": "CrRuIr2", "space_group": "P4/mmm", "property": "Bader charges", "method": {"name": "r²SCAN, with Bader's analysis of the density", "program": "our DFT code", "known_error": "In our tests on over 100 crystals, our DFT code's and VASP's mean charges of an element differed by 0.01 e in the median, and by about 0.3 e at most, in perchlorates, where our DFT code's match a calculation with all the electrons."}, "notes": ["A Bader charge is not an oxidation state: in a salt it's usually smaller, and in an alloy it also counts how the atoms share the space.", "Our own script averages the atoms' charges, and gives any maximum of the density on a bond between two like atoms of a non-metal or metalloid to those atoms.", "Electrons between the atoms, as in an electride, count as an atom's unless the density has a maximum there.", "The values leave out spin–orbit coupling.", "The remaining notes are on the crystal's structure and ground state.", "r²SCAN puts the magnetic metals Cr, Fe and Co too low in energy beside many of their compounds, so one that has been made can seem unstable, most of all where that element is among its competing phases.", "The magnetic orders were compared without spin–orbit coupling, which is strong on Ru, and can change which is lowest.", "r²SCAN can give a metal moments that are too large, or that the real one lacks, and can choose the wrong order."], "structure": {"cell": {"a": 3.805, "c": 3.783}, "sites": [["Cr", "1a", 0, 0, 0], ["Ru", "1c", 0.5, 0.5, 0], ["Ir", "2e", 0, 0.5, 0.5]], "relaxed_in": "r²SCAN", "starting_structure": "a calculated one from the Alexandria database"}, "values": {"mean_charges_e": {"Cr": 1.06, "Ru": 0.06, "Ir": -0.56}, "mean_basin_volumes_Å3": {"Cr": 9.0, "Ru": 13.6, "Ir": 16.1}}, "ground_state": {"method": "r²SCAN", "program": "our DFT code", "energy_above_hull_meV_per_atom": 21, "magnetic_order": "ferrimagnetic"}, "run_times": {"this_property": ["Our DFT code, r²SCAN single point with Bader charges (4 atoms, 3,920 k-points, spin-polarised): 1.9 min on 4 vCPUs (Intel Xeon)."]}}